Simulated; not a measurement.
{"formula": "V4O7F5", "space_group": "P1", "property": "electric field gradients and quadrupole couplings", "method": {"name": "r²SCAN+U (U = 1 eV on V)", "program": "dft", "known_error": "In our tests on 74 crystals, none a known magnet or with a U, 83 quadrupole couplings lay typically 10% from the measured ones, but small ones can be far off, and in four salts with nearly degenerate d orbitals Fe's Mössbauer splittings were mostly 1.6 to 3 times too large."}, "notes": ["The gradients are for atoms at rest. Vzz is the tensor's principal value of largest size. A coupling is the size of eQVzz/h, for the isotope's tabulated quadrupole moment Q (Stone, IAEA, INDC(NDS)-0833, 2021). A site's number counts its element's sites in the structure's order.", "The gradients are those of the magnetic state, whose order, uneven filling of the orbitals or slight distortion can give a site a gradient or an asymmetry that the structure's symmetry forbids. Where it makes a site's atoms differ, the largest is given. An NQR line leaves out the hyperfine field of that order, which would split it.", "The remaining notes are on the crystal's structure and ground state.", "r²SCAN+U can choose the wrong magnetic order, or give one to a crystal that really has none.", "A U can give moments to a compound with one d electron that really has none, as it does the metal SrVO₃, and VO₂, whose ions really pair."], "caution": "Some of these results are doubtful; see the notes after them.", "values": {"sites": {"V1": {"Vzz_1e21_V_per_m2": -4.08, "asymmetry": 0.77, "Vzz_axis": "at 33° to its shortest bond (to O)", "isotope": "51V", "quadrupole_coupling_size_MHz": 5.13, "highest_NQR_line_MHz": 1.03}, "V2": {"Vzz_1e21_V_per_m2": -4.25, "asymmetry": 0.62, "Vzz_axis": "at 52° to its shortest bond (to O)", "isotope": "51V", "quadrupole_coupling_size_MHz": 5.35, "highest_NQR_line_MHz": 1.1}, "V3": {"Vzz_1e21_V_per_m2": -5.53, "asymmetry": 0.37, "Vzz_axis": "at 26° to its shortest bond (to O)", "isotope": "51V", "quadrupole_coupling_size_MHz": 6.96, "highest_NQR_line_MHz": 1.47}, "V4": {"Vzz_1e21_V_per_m2": -2.33, "asymmetry": 0.83, "Vzz_axis": "at 88° to its shortest bond (to O)", "isotope": "51V", "quadrupole_coupling_size_MHz": 2.93, "highest_NQR_line_MHz": 0.582}, "O1": {"Vzz_1e21_V_per_m2": -4.22, "asymmetry": 0.91, "isotope": "17O", "quadrupole_coupling_size_MHz": 2.61, "highest_NQR_line_MHz": 0.701}, "O2": {"Vzz_1e21_V_per_m2": -3.81, "asymmetry": 0.31, "isotope": "17O", "quadrupole_coupling_size_MHz": 2.36, "highest_NQR_line_MHz": 0.694}, "O3": {"Vzz_1e21_V_per_m2": -1.3, "asymmetry": 0.66, "isotope": "17O", "quadrupole_coupling_size_MHz": 0.803, "highest_NQR_line_MHz": 0.225}, "O4": {"Vzz_1e21_V_per_m2": -2.65, "asymmetry": 0.74, "isotope": "17O", "quadrupole_coupling_size_MHz": 1.64, "highest_NQR_line_MHz": 0.452}, "O5": {"Vzz_1e21_V_per_m2": -3.58, "asymmetry": 0.28, "isotope": "17O", "quadrupole_coupling_size_MHz": 2.22, "highest_NQR_line_MHz": 0.654}, "O6": {"Vzz_1e21_V_per_m2": -0.72, "asymmetry": 0.45, "isotope": "17O", "quadrupole_coupling_size_MHz": 0.449, "highest_NQR_line_MHz": 0.13}, "O7": {"Vzz_1e21_V_per_m2": -3.62, "asymmetry": 0.7, "isotope": "17O", "quadrupole_coupling_size_MHz": 2.24, "highest_NQR_line_MHz": 0.622}, "F1": {"Vzz_1e21_V_per_m2": 11.8, "asymmetry": 0.08}, "F2": {"Vzz_1e21_V_per_m2": 11.8, "asymmetry": 0.12}, "F3": {"Vzz_1e21_V_per_m2": 12.9, "asymmetry": 0.11}, "F4": {"Vzz_1e21_V_per_m2": 11.9, "asymmetry": 0.14}, "F5": {"Vzz_1e21_V_per_m2": 11.8, "asymmetry": 0.05}}}, "structure": {"cell": {"a": 5.224, "b": 5.113, "c": 8.916, "alpha": 74.81, "beta": 72.62, "gamma": 60.97}, "sites": [["V", "1a", 0, 0, 0], ["V", "1a", 0.211, 0.2252, 0.2392], ["V", "1a", 0.4349, 0.4409, 0.5109], ["V", "1a", 0.7147, 0.678, 0.7599], ["O", "1a", 0.0694, 0.0297, 0.1846], ["O", "1a", 0.119, 0.4902, 0.6374], ["O", "1a", 0.1489, 0.5177, 0.1079], ["O", "1a", 0.3389, 0.9211, 0.8924], ["O", "1a", 0.4092, 0.3369, 0.3584], ["O", "1a", 0.5735, 0.5469, 0.6778], ["O", "1a", 0.8046, 0.3617, 0.9384], ["F", "1a", 0.3387, 0.8379, 0.4325], ["F", "1a", 0.6059, -0.0161, 0.1469], ["F", "1a", 0.6725, 0.0424, 0.6029], ["F", "1a", 0.8792, 0.3881, 0.3965], ["F", "1a", 0.8929, 0.8542, 0.8656]], "relaxed_in": "r²SCAN+U (U = 1 eV on V)", "starting_structure": "a calculated one from the Alexandria database"}, "ground_state": {"method": "r²SCAN+U", "program": "dft", "energy_above_hull_meV_per_atom": 5, "magnetic_order": "antiferromagnetic"}, "notes_on_the_results": {"notes": ["By Löwdin's projections, V1's d orbitals hold 3.13 electrons, and dxy + dx²−y² − (dxz + dyz)/2 − dz² is −0.19, with z along the axis of Vzz; V2's d orbitals hold 3.09 electrons, and dxy + dx²−y² − (dxz + dyz)/2 − dz² is −0.16, with z along the axis of Vzz; V3's d orbitals hold 3.10 electrons, and dxy + dx²−y² − (dxz + dyz)/2 − dz² is −0.22, with z along the axis of Vzz. These counts move charge from anions to cations, so they compare only between sites with like neighbours, and to about 0.03 electron. A positive imbalance makes Vzz more positive, but uneven p orbitals, which aren't counted, often outweigh it.", "Where the asymmetry is near 1, Vzz's sign and axis say little.", "The remaining notes are on the crystal's structure and ground state.", "The electrons with a U may settle in several states, and this is the lowest that a search found in this cell."]}, "run_times": {"this_property": ["r²SCAN+U single point with electric field gradients (32 atoms, 96 k-points, spin-polarised): 2.7 min on 16 vCPUs (Intel Xeon).", "r²SCAN+U single point (32 atoms, 96 k-points, spin-polarised): 2.9 min on 16 vCPUs (Intel Xeon).", "Together these used 89 vCPU-minutes."]}}